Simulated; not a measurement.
{"material": "amorphous Ge₃₄Se₃₀Te₂₆S₁₀", "nominal_atomic_percent": {"Ge": 34.0, "S": 10.0, "Se": 30.0, "Te": 26.0}, "how_its_cells_were_made": "A learned potential (a NEP) cooled 6 melts of about 100 atoms (starting temperature 1200 K) at 0.7 K/ps, under 0.3 GPa, and another, PET-MAD, annealed them. VASP, in r²SCAN+rVV10 without spin, then relaxed each glass's atoms and volume at 0 K. The melts were cooled under a load, which was chosen to bring six trial glasses near their measured densities. So fast a quench leaves more disorder than a real glass has, and the composition may really crystallise or unmix.", "cell": "Number 2 of 6. One cell's values scatter about the glass's.", "atoms_in_the_cell": {"Ge": 34, "S": 10, "Se": 30, "Te": 26}, "structure": {"method": "A learned potential's quench, last relaxed in r²SCAN+rVV10 by our DFT code.", "cubic_cell_side_angstrom": 14.55, "positions_angstrom": {"Ge": [[6.15, 0.44, 7.46], [6.04, 3.35, 8.07], [11.2, 5.27, 5.13], [11.58, 2.11, 5.28], [1.62, 13.84, 12.04], [13.83, 10.67, 6.36], [0.59, 7.14, 0.9], [9.45, 14.18, 9.21], [3.83, 13.53, 4.96], [11.37, 7.52, 2.25], [3.2, 10.94, 11.35], [10.02, 2.9, 13.45], [0.74, 2.95, 10.48], [7.15, 8.11, 11.11], [2.3, 0.92, 4.62], [9.06, 10.28, 14.46], [11.4, 12.84, 13.69], [13.78, 13.98, 5.59], [1.61, 5.62, 12.49], [6.74, 3.07, 0.26], [8.34, 1.53, 12.08], [12.93, 10.52, 1.38], [9.59, 10.13, 8.39], [5.17, 0.81, 2.48], [6.37, 8.5, 7.76], [7.08, 7.76, 4.54], [13.46, 1.28, 13.17], [0.66, 8.81, 3.65], [1.88, 3.93, 6.95], [4.2, 5.99, 5.62], [4.25, 11.96, 1.79], [8.97, 2.95, 10.2], [5.54, 9.77, 0.11], [5.15, 6.43, 13.69]], "S": [[5.86, 14.03, 4.13], [6.34, 1.95, 12.91], [0.07, 10.77, 2.82], [10.45, 1.63, 9.13], [7.13, 1.7, 1.98], [2.58, 3.88, 11.42], [9.96, 6.27, 3.42], [5.75, 7.72, 0.89], [5.81, 1.57, 9.39], [5.45, 7.8, 9.68]], "Se": [[8.24, 13.86, 11.24], [3.01, 10.65, 8.82], [0.21, 0.45, 3.65], [10.89, 9.83, 2.54], [13.55, 3.33, 12.0], [13.07, 12.8, 0.82], [3.31, 10.57, 0.1], [4.18, 14.07, 0.76], [12.89, 1.11, 7.0], [3.25, 7.4, 12.59], [2.3, 1.61, 6.9], [6.46, 11.05, 1.89], [13.66, 6.97, 2.97], [0.73, 12.67, 6.83], [12.19, 14.24, 11.92], [1.95, 5.34, 5.03], [9.81, 3.54, 5.99], [7.83, 4.6, 8.95], [1.05, 0.61, 13.97], [6.15, 2.3, 5.97], [7.17, 6.16, 12.46], [3.11, 11.58, 3.84], [2.38, 7.76, 2.42], [8.8, 4.2, 0.5], [1.08, 4.91, 0.18], [1.04, 8.95, 5.9], [3.89, 13.37, 11.74], [7.8, 6.93, 6.8], [12.91, 3.84, 4.24], [8.31, 14.01, 7.14]], "Te": [[4.26, 13.21, 7.48], [0.53, 11.51, 11.82], [7.18, 10.97, 7.84], [11.87, 2.07, 0.53], [4.43, 4.26, 0.34], [10.65, 0.3, 3.67], [3.48, 2.67, 3.16], [14.12, 6.71, 11.4], [6.82, 10.4, 12.43], [4.57, 8.59, 5.81], [14.47, 4.49, 8.51], [11.16, 12.17, 9.07], [6.0, 5.3, 3.98], [10.66, 9.22, 6.15], [9.55, 8.07, 10.09], [9.08, 12.95, 0.28], [11.74, 12.56, 4.83], [11.09, 10.5, 12.58], [0.83, 0.48, 9.81], [13.56, 9.55, 8.84], [4.0, 5.08, 8.18], [10.4, 4.64, 11.51], [11.56, 6.85, 14.32], [13.51, 8.87, 13.77], [12.18, 7.06, 6.85], [1.58, 8.64, 9.47]]}}, "density": {"method": "The volume that VASP's r²SCAN+rVV10 gave after the learned potential's quench.", "known_error": "It was about 4% under the measured density in 32 chalcogenide glasses and films.", "g_per_cm3": 4.57}, "thermal_conductivity": {"method": "Calculated by the harmonic theory of Allen and Feldman, in r²SCAN+rVV10 without spin, by our plane-wave PAW DFT code. That relaxed the cell's atoms again at its volume, to 0.003 eV/Å, and found its force constants by perturbation theory, at 300 eV and Γ. They were interpolated to 4×4×4 wavevectors, with the long-ranged forces of the Born charges. A mode's diffusivity sums its couplings to the others by the heat flux, and we gave that sum's delta function a Gaussian's standard deviation of 0.39 meV, which is four spacings of the lower half of the modes. The modes have Bose–Einstein statistics, and the structure is frozen at every temperature. Anharmonicity, the long free paths of sound waves, any electrons' heat and a film's interfaces are left out.", "known_error": "It usually reads low, and it failed its check on changes. For about 35 chalcogenide glasses and films at room temperature, it gave a median of about 0.75 of the measured value, and 0.6 to 1.15 for eight in ten. Most bulk selenides read about 0.7, as did Ge₂Sb₂Te₅, the best-measured film, while one laboratory's films and two Te-rich glasses mostly read high. It followed the changes among bulk Ge–Ga–Se glasses, but among like tellurides it did worse than assuming none. Other temperatures are unchecked, and many such glasses soften or crystallise below 600 K.", "at_300_k_w_per_m_k": 0.151, "along_x_y_and_z_at_300_k_w_per_m_k": [0.132, 0.19, 0.131], "by_temperature_w_per_m_k": {"100 K": 0.138, "150 K": 0.145, "200 K": 0.148, "250 K": 0.15, "300 K": 0.151, "400 K": 0.152, "500 K": 0.153, "600 K": 0.153}}, "dielectric_response": {"method": "Perturbation theory in r²SCAN+rVV10 by our DFT code, on one shifted k-point, with the ions' part from the harmonic modes at Γ. One soft mode can dominate that part in a cell.", "known_error": "These weren't checked against measurements, and defect levels in a quenched cell's gap can inflate them. In 99 chalcogenide cells the electronic constant was a median 6% above that of a method in VASP, and the static one 9%. In this cell, the program warned that the k-points may be too few for this response.", "electronic_dielectric_constant": 9.76, "static_dielectric_constant": 15.6, "mean_born_charges_e": {"Ge": 2.25, "S": -1.81, "Se": -1.48, "Te": -0.54}}, "run_times": ["r²SCAN+rVV10 relaxation, perturbation theory with a field and Allen–Feldman sums in our DFT code (100 atoms): 925 s on 16 vCPUs (AMD EPYC)."]}